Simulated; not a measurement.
{"formula": "TlZnScF6", "space_group": "Imma", "property": "effective masses", "method": {"name": "r²SCAN without spin–orbit coupling or phonons, as the bare bands' conductivity masses, averaged over each edge's carriers at 300 K", "program": "The DFT code and BoltzTraP2 26.3.1"}, "notes": ["A carrier's mass is the harmonic mean over directions.", "The distance to the next band is the least at one k-point, among the states within 0.1 eV of the edge.", "Spin–orbit coupling on its heavy atoms can change the masses markedly.", "Values are capped at 50 mₑ. A heavier mass is only rough, and the interpolation's noise can make it far too light.", "Coordinates of k are in the reciprocal axes of the conventional cell.", "The remaining notes are on the crystal's structure and ground state.", "The gap of a halide in r²SCAN is typically 25 to 35% too narrow, by our tests.", "With spin–orbit coupling a gap in r²SCAN is usually too narrow, so it needn't be nearer the real one than the gap without."], "caution": "Some of these results are doubtful; see the notes after them.", "structure": {"cell": {"a": 7.338, "b": 7.644, "c": 10.749}, "sites": [["Tl", "4e", 0, 0.25, 0.5505], ["Zn", "4c", 0.25, 0.25, 0.25], ["Sc", "4a", 0, 0, 0], ["F", "4e", 0, 0.25, 0.3154], ["F", "4e", 0, 0.25, 0.9345], ["F", "16j", 0.2008, 0.0636, 0.1181]], "relaxed_in": "r²SCAN", "starting_structure": "a calculated one from the Alexandria database"}, "values": {"electron_mass_mₑ": 1.7, "electron_masses_by_direction_mₑ": {"along b": 0.8, "along a": 2.7, "along c": 6.9}, "electron_density_of_states_mass_mₑ": 2.3, "effective_density_of_conduction_states_at_300_K_per_cm3": 8.6e+19, "conduction_bottom_at": "zone-boundary point k = (0, 0, 1)", "distance_to_the_next_conduction_band_eV": 0.78, "hole_mass_mₑ": 4.0, "hole_masses_by_direction_mₑ": {"along a": 1.3, "along b": "over 50", "along c": "over 50"}, "hole_density_of_states_mass_mₑ": 9.6, "effective_density_of_valence_states_at_300_K_per_cm3": 7.5e+20, "valence_top_at": "zone-boundary point k = (0, 0, 1)", "distance_to_the_next_valence_band_eV": 0.41}, "ground_state": {"method": "r²SCAN", "program": "dft", "energy_above_hull_meV_per_atom": 27, "magnetic_order": "none"}, "notes_on_the_results": {"notes": ["Holes, whose edge lies at the zone-boundary point k = (0, 0, 1): 1.34 mₑ along a, 200 along b and 320 along c, with a harmonic mean of 3.97. Their density-of-states mass, with all bands and valleys, is 9.60 mₑ. At the edge's own wavevector, the next band lies 0.50 eV lower. Among the states within 0.1 eV of the edge, that vertical distance falls to about 0.41 eV."], "on_the_method": {"known_error": "We have no test on bands as narrow as its holes', whose masses depend strongly on the functional, and whose real carriers often hop as small polarons."}}, "run_times": {"this_property": ["r²SCAN single point with band energies, 5 runs (18 atoms, 3×3×3 k-mesh): from 5 s (bands at 38 k-points) to 39 s (bands at 320 k-points) on 16 vCPUs (Intel Xeon), summing to 1.8 min.", "BoltzTraP2, band interpolation and Boltzmann transport (18 atoms, 3 bands, 498 irreducible k-points): 6 s on 4 vCPUs (AMD EPYC).", "Together these used 28 vCPU-minutes."]}}